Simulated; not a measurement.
{"series": "added Br, on bare Ag(111)", "what_changes": "the coverage", "about": "These values are gathered from the members' own records, and the series may have further members that aren't given here. A pair of members is compared in the methods that have both. The methods disagree on it if two put it in opposite orders, each by more than any stated margin, and it's otherwise too close to tell if one is within that margin. Signs are counted likewise. A percentage is null where the mean size is within the margin. Agreement between methods doesn't show that they're right.", "quantities": [{"quantity": "the mean energy of 1/2 Br₂(g) → Br(surface), in eV", "methods_and_checks": ["r²SCAN+rVV10, on the lowest structures that a search on learned potentials and DFT's relaxations found. A mean or a change counts from the starting surface. RPBE and rev-vdW-DF2 are single points on the r²SCAN+rVV10 structures and lattice, and of those only rev-vdW-DF2 has dispersion. The cell keeps the untreated lattice, so a modified layer can be strained. Energies have no zero-point, thermal or spin–orbit terms, and none is a barrier. Against measurements, r²SCAN+rVV10 overbound atoms on metals by a mean 12% of their bonds (28% for halogens), where RPBE erred by 5%, and its shifts of levels were off by 38%. Both missed our marks."], "members": [{"member": "1.2 per nm², or 1/12 for each (1×1) cell of the unreconstructed face", "note": "The added atoms lie on the surface, and break none of its back bonds.", "r²SCAN+rVV10": -1.96, "rev-vdW-DF2": -1.58}, {"member": "3.5 per nm², or 1/4 for each (1×1) cell of the unreconstructed face", "note": "The added atoms lie on the surface, and break none of its back bonds.", "r²SCAN+rVV10": -1.97, "RPBE": -1.17, "rev-vdW-DF2": -1.62}, {"member": "4.6 per nm², or 1/3 for each (1×1) cell of the unreconstructed face", "note": "The added atoms lie on the surface, and break none of its back bonds.", "r²SCAN+rVV10": -1.97, "RPBE": -1.16, "rev-vdW-DF2": -1.63}, {"member": "6.9 per nm², or 1/2 for each (1×1) cell of the unreconstructed face", "note": "Back bonds broken in the cell: 8. Added atoms that lie beneath a neighbour: 0. Atoms other than H, N, O, S and halogens that lie over 1.2 Å from the starting places that they best match: 1 Ag (up to 5.2 Å; 1 lifted by over 1.5 Å, and at most 2.4). New bonds among the surface's own atoms: 2 Ag–Ag.", "r²SCAN+rVV10": -1.69, "RPBE": -0.9, "rev-vdW-DF2": -1.38}, {"member": "10.4 per nm², or 3/4 for each (1×1) cell of the unreconstructed face", "note": "Back bonds broken in the cell: 21. Added atoms that lie beneath a neighbour: 6. Atoms other than H, N, O, S and halogens that lie over 1.2 Å from the starting places that they best match: 3 Ag (up to 5.1 Å; 3 lifted by over 1.5 Å, and at most 4.6).", "r²SCAN+rVV10": -1.44, "RPBE": -0.8, "rev-vdW-DF2": -1.18}, {"member": "13.9 per nm², or 1 for each (1×1) cell of the unreconstructed face", "note": "Back bonds broken in the cell: 44. Added atoms that lie beneath a neighbour: 9. Atoms other than H, N, O, S and halogens that lie over 1.2 Å from the starting places that they best match: 7 Ag (up to 5.9 Å; 7 lifted by over 1.5 Å, and at most 5.3). New bonds among the surface's own atoms: 2 Ag–Ag.", "r²SCAN+rVV10": -1.36, "RPBE": -0.78, "rev-vdW-DF2": -1.1}]}, {"quantity": "the change of the work function, in eV", "methods_and_checks": [{"for": ["1.2 per nm², or 1/12 for each (1×1) cell of the unreconstructed face", "3.5 per nm², or 1/4 for each (1×1) cell of the unreconstructed face", "4.6 per nm², or 1/3 for each (1×1) cell of the unreconstructed face"], "about": "r²SCAN+rVV10, on the lowest structures that a search on learned potentials and DFT's relaxations found. A mean or a change counts from the starting surface. RPBE and rev-vdW-DF2 are single points on the r²SCAN+rVV10 structures and lattice, and of those only rev-vdW-DF2 has dispersion. The cell keeps the untreated lattice, so a modified layer can be strained. Energies have no zero-point, thermal or spin–orbit terms, and none is a barrier. Against measurements, r²SCAN+rVV10 overbound atoms on metals by a mean 12% of their bonds (28% for halogens), where RPBE erred by 5%, and its shifts of levels were off by 38%. Both missed our marks."}, {"for": ["6.9 per nm², or 1/2 for each (1×1) cell of the unreconstructed face", "10.4 per nm², or 3/4 for each (1×1) cell of the unreconstructed face", "13.9 per nm², or 1 for each (1×1) cell of the unreconstructed face"], "about": "r²SCAN+rVV10, on the lowest structures that a search on learned potentials and DFT's relaxations found. A mean or a change counts from the starting surface. RPBE and rev-vdW-DF2 are single points on the r²SCAN+rVV10 structures and lattice, and of those only rev-vdW-DF2 has dispersion. The cell keeps the untreated lattice, so a modified layer can be strained. Energies have no zero-point, thermal or spin–orbit terms, and none is a barrier. Against measurements, r²SCAN+rVV10 overbound atoms on metals by a mean 12% of their bonds (28% for halogens), where RPBE erred by 5%, and its shifts of levels were off by 38%. Both missed our marks. A rebuilt layer's shift of levels depends on the structure that its search ended in, which all the methods share. In 76 such layers a second search moved it by a mean 22% (0.24 eV) in r²SCAN+rVV10, and by up to 2 eV, with a change of sign. It moved 78 plain overlayers' shifts by a mean 4%, and seven of those by 0.05 to 0.5 eV."}], "members": [{"member": "1.2 per nm², or 1/12 for each (1×1) cell of the unreconstructed face", "r²SCAN+rVV10": 0.32, "RPBE": 0.33, "rev-vdW-DF2": 0.28}, {"member": "3.5 per nm², or 1/4 for each (1×1) cell of the unreconstructed face", "r²SCAN+rVV10": 0.82, "RPBE": 0.83, "rev-vdW-DF2": 0.69}, {"member": "4.6 per nm², or 1/3 for each (1×1) cell of the unreconstructed face", "r²SCAN+rVV10": 0.99, "RPBE": 0.99, "rev-vdW-DF2": 0.82}, {"member": "6.9 per nm², or 1/2 for each (1×1) cell of the unreconstructed face", "r²SCAN+rVV10": 1.11, "RPBE": 1.07, "rev-vdW-DF2": 0.93}, {"member": "10.4 per nm², or 3/4 for each (1×1) cell of the unreconstructed face", "r²SCAN+rVV10": 1.71, "RPBE": 1.63, "rev-vdW-DF2": 1.44}, {"member": "13.9 per nm², or 1 for each (1×1) cell of the unreconstructed face", "r²SCAN+rVV10": 1.4, "RPBE": 1.31, "rev-vdW-DF2": 1.13}], "agreement": {"margin": 0.03, "all methods": {"on_each_member's_sign": {"agree": 6, "disagree": 0}, "on_each_pair's_order": {"agree": 15, "disagree": 0}}, "RPBE against r²SCAN+rVV10": {"on_each_member's_sign": {"agree": 6, "disagree": 0}, "on_each_pair's_order": {"agree": 15, "disagree": 0}, "mean_difference": -0.0317, "mean_absolute_difference_as_percent_of_the_mean_size": 3.6, "mean_absolute_difference_in_changes_between_members_as_percent_of_their_mean_size": 9.2}, "rev-vdW-DF2 against r²SCAN+rVV10": {"on_each_member's_sign": {"agree": 6, "disagree": 0}, "on_each_pair's_order": {"agree": 15, "disagree": 0}, "mean_difference": -0.177, "mean_absolute_difference_as_percent_of_the_mean_size": 16.7, "mean_absolute_difference_in_changes_between_members_as_percent_of_their_mean_size": 17.9}}}, {"quantity": "the energy to take off Ag(g), in eV", "methods_and_checks": ["r²SCAN+rVV10. Each value is one local removal from the lowest structure that a search found, with ligands from within 5 Å. What stays behind was only relaxed, so a value is an upper bound, and can jump by several eV between members with the atom that was within reach and how well its hole heals. All the methods share those structures, so their agreement doesn't make such a jump a trend in etching. None has been checked against a measurement. RPBE and rev-vdW-DF2 are single points on the r²SCAN+rVV10 structures and lattice, and of those only rev-vdW-DF2 has dispersion. The cell keeps the untreated lattice, so a modified layer can be strained. Energies have no zero-point, thermal or spin–orbit terms, and none is a barrier."], "members": [{"member": "1.2 per nm², or 1/12 for each (1×1) cell of the unreconstructed face", "note": "Bonds cut: 9 Ag–Ag and 1 Ag–Br.", "r²SCAN+rVV10": 3.59, "RPBE": 2.3, "rev-vdW-DF2": 3.14}, {"member": "3.5 per nm², or 1/4 for each (1×1) cell of the unreconstructed face", "note": "Bonds cut: 9 Ag–Ag and 1 Ag–Br.", "r²SCAN+rVV10": 3.53, "RPBE": 2.24, "rev-vdW-DF2": 3.1}, {"member": "4.6 per nm², or 1/3 for each (1×1) cell of the unreconstructed face", "note": "Bonds cut: 9 Ag–Ag and 1 Ag–Br.", "r²SCAN+rVV10": 3.53, "RPBE": 2.2, "rev-vdW-DF2": 3.1}, {"member": "6.9 per nm², or 1/2 for each (1×1) cell of the unreconstructed face", "note": "Bonds cut: 3 Ag–Ag and 2 Ag–Br.", "r²SCAN+rVV10": 3.16, "RPBE": 2.24, "rev-vdW-DF2": 2.8}, {"member": "10.4 per nm², or 3/4 for each (1×1) cell of the unreconstructed face", "note": "Bonds cut: 1 Ag–Ag and 4 Ag–Br.", "r²SCAN+rVV10": 3.61, "RPBE": 3.08, "rev-vdW-DF2": 3.29}, {"member": "13.9 per nm², or 1 for each (1×1) cell of the unreconstructed face", "note": "Bonds cut: 1 Ag–Ag and 5 Ag–Br. With the rest in its lowest known form it would be 3.29 eV in r²SCAN+rVV10.", "r²SCAN+rVV10": 3.59, "RPBE": 2.29, "rev-vdW-DF2": 3.05}], "agreement": {"margin": 0.03, "all methods": {"on_each_member's_sign": {"agree": 6, "disagree": 0}, "on_each_pair's_order": {"agree": 7, "disagree": 3, "too_close_to_tell": 5}}, "RPBE against r²SCAN+rVV10": {"on_each_member's_sign": {"agree": 6, "disagree": 0}, "on_each_pair's_order": {"agree": 9, "disagree": 1, "too_close_to_tell": 5}, "mean_difference": -1.11, "mean_absolute_difference_as_percent_of_the_mean_size": 31.7, "mean_absolute_difference_in_changes_between_members_as_percent_of_their_mean_size": 206.4}, "rev-vdW-DF2 against r²SCAN+rVV10": {"on_each_member's_sign": {"agree": 6, "disagree": 0}, "on_each_pair's_order": {"agree": 9, "disagree": 2, "too_close_to_tell": 4}, "mean_difference": -0.422, "mean_absolute_difference_as_percent_of_the_mean_size": 12.0, "mean_absolute_difference_in_changes_between_members_as_percent_of_their_mean_size": 55.0}}}, {"quantity": "the energy to take off AgBr(g), in eV", "methods_and_checks": ["r²SCAN+rVV10. Each value is one local removal from the lowest structure that a search found, with ligands from within 5 Å. What stays behind was only relaxed, so a value is an upper bound, and can jump by several eV between members with the atom that was within reach and how well its hole heals. All the methods share those structures, so their agreement doesn't make such a jump a trend in etching. None has been checked against a measurement. RPBE and rev-vdW-DF2 are single points on the r²SCAN+rVV10 structures and lattice, and of those only rev-vdW-DF2 has dispersion. The cell keeps the untreated lattice, so a modified layer can be strained. Energies have no zero-point, thermal or spin–orbit terms, and none is a barrier."], "members": [{"member": "1.2 per nm², or 1/12 for each (1×1) cell of the unreconstructed face", "note": "Bonds cut: 9 Ag–Ag and 2 Ag–Br. It had 1 of its 1 ligand already.", "r²SCAN+rVV10": 3.96, "RPBE": 2.05, "rev-vdW-DF2": 3.33}, {"member": "3.5 per nm², or 1/4 for each (1×1) cell of the unreconstructed face", "note": "Bonds cut: 9 Ag–Ag and 2 Ag–Br. It had 1 of its 1 ligand already.", "r²SCAN+rVV10": 3.83, "RPBE": 1.89, "rev-vdW-DF2": 3.23}, {"member": "4.6 per nm², or 1/3 for each (1×1) cell of the unreconstructed face", "note": "Bonds cut: 9 Ag–Ag and 2 Ag–Br. It had 1 of its 1 ligand already. With the rest in its lowest known form it would be 3.64 eV in r²SCAN+rVV10.", "r²SCAN+rVV10": 3.83, "RPBE": 1.85, "rev-vdW-DF2": 3.24}, {"member": "6.9 per nm², or 1/2 for each (1×1) cell of the unreconstructed face", "note": "Bonds cut: 3 Ag–Ag and 5 Ag–Br. It had 1 of its 1 ligand, but by the net change it left 1 of those behind, and took 1 from other atoms.", "r²SCAN+rVV10": 2.32, "RPBE": 0.73, "rev-vdW-DF2": 1.91}, {"member": "10.4 per nm², or 3/4 for each (1×1) cell of the unreconstructed face", "note": "Bonds cut: 1 Ag–Ag and 2 Ag–Br. It had 1 of its 1 ligand already.", "r²SCAN+rVV10": 2.08, "RPBE": 0.95, "rev-vdW-DF2": 1.8}, {"member": "13.9 per nm², or 1 for each (1×1) cell of the unreconstructed face", "note": "Bonds cut: 3 Ag–Ag and 5 Ag–Br. It had 1 of its 1 ligand already.", "r²SCAN+rVV10": 2.62, "RPBE": 0.79, "rev-vdW-DF2": 2.08}], "agreement": {"margin": 0.03, "all methods": {"on_each_member's_sign": {"agree": 6, "disagree": 0}, "on_each_pair's_order": {"agree": 12, "disagree": 2, "too_close_to_tell": 1}}, "RPBE against r²SCAN+rVV10": {"on_each_member's_sign": {"agree": 6, "disagree": 0}, "on_each_pair's_order": {"agree": 12, "disagree": 2, "too_close_to_tell": 1}, "mean_difference": -1.73, "mean_absolute_difference_as_percent_of_the_mean_size": 55.7, "mean_absolute_difference_in_changes_between_members_as_percent_of_their_mean_size": 35.5}, "rev-vdW-DF2 against r²SCAN+rVV10": {"on_each_member's_sign": {"agree": 6, "disagree": 0}, "on_each_pair's_order": {"agree": 14, "disagree": 0, "too_close_to_tell": 1}, "mean_difference": -0.508, "mean_absolute_difference_as_percent_of_the_mean_size": 16.4, "mean_absolute_difference_in_changes_between_members_as_percent_of_their_mean_size": 15.7}}}]}